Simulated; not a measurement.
{"material": "amorphous SiO₂/largely crystalline HfO₂ with an oxide layer of 75% Ca and 25% Ti", "family": "dipole layers between amorphous silica and largely crystalline hafnia", "design": {"dopant": "Ti", "codopant": "Ca", "share": 75}, "added_cations_1e14_per_cm2": {"Ca": 5.44, "Ti": 1.81}, "method": "Learned potentials made this structure. NEP89 quenched the two films, and PET-MAD relaxed them, and then, with every mass set to 25 u, melted the middle of the stack at 5000 K, held it at 3200 K for 4.5 ps, cooled it to 1400 K in 9 ps and then to 100 K, and relaxed it. r²SCAN at 500 eV (PAW, Γ point, dipole correction) then relaxed it for up to 12 steps, towards 0.12 eV/Å. Atoms tagged 0 stayed where the potentials put them, and those tagged 2 moved as one body. The undoped stacks' and crystalline oxides' values were calculated beforehand in the DFT code, with the same PAW files. A threshold shift is the vacuum step of a blank, which is the same stack with a layer of HfO₂, less this stack's.", "check_against_measurements": "This method missed its check: for six elements, differences between mean shifts were 0.32 V off, where 0.25 was allowed and predicting no change gives 0.44. That supports a large change's direction, and not its size. The other quantities are unchecked. No measured shift was compared for Ca. Measured with Ti alone, in other stacks: about +0.25 V for 1 nm of its oxide (Maeng et al., Applied Physics Letters 96, 082905, 2010).", "limits": "There is no silicon channel, gate metal or fixed charge, and the layer was put at the interface by hand. The potentials have no explicit long-range electrostatics. PET-MAD's energies favour large dipoles more than r²SCAN's do, so it probably exaggerates differences between layers. The slab's free faces can set its gap. The melt's height is fixed by an assumed volume for each oxide, which the added thickness mostly repeats.", "note": "This is one small glass. Its step scatters from glass to glass by 0.6 to 1.2 V, depending on the layer, so only the mean of many is a prediction. A state's shares are as the DFT code divides it among the atoms, and another division would give other shares.", "zero_of_the_shifts": "The blank only adds HfO₂ to HfO₂, which should shift nothing, yet its vacuum step lies 0.26 ± 0.05 V from that of the stack with no layer, for an unknown cause. So the zero of these shifts is unsure by about that much, and those from the blank were mostly more negative than the measured ones.", "threshold_shift_of_all_cells_V": {"mean": -0.563, "standard_error": 0.072, "cells": 128, "mean_from_the_stack_with_no_layer": -0.298}, "r2SCAN": {"vacuum_step_hafnia_less_silica_eV": -0.388, "slab_gap_eV": 3.121, "highest_filled_state_shares": {"O": 0.95, "Si": 0.0, "Hf": 0.04, "Ti": 0.0, "Ca": 0.01}, "lowest_empty_state_shares": {"O": 0.2, "Si": 0.01, "Hf": 0.02, "Ti": 0.76, "Ca": 0.01}, "threshold_shift_V": -0.888, "largest_force_left_eV_per_angstrom": 0.091, "dopants": {"Ca": {"effective_coordination_number": 5.61, "oxygen_bond_angstrom": 2.357, "share_of_its_oxygens_on_Si": 0.39, "share_of_its_oxygens_on_Hf": 0.81}, "Ti": {"effective_coordination_number": 4.35, "oxygen_bond_angstrom": 1.87, "share_of_its_oxygens_on_Si": 0.4, "share_of_its_oxygens_on_Hf": 0.7}}, "Si_O_Si_bridges": 42, "oxygens_on_one_Si": 12, "O_O_bonds": 0}, "structure_from_the_learned_potentials": {"cell_angstrom": [10.5, 10.5, 29.0], "elements": "O O O O O O Si O Si Si Si O O O O O Si Si Si O O O O O O Si Si Si O O O Si O O O O Si O O O O Si O O O O Si Si O O Si Si O O Si O O O O O Si Si Si Si O O O Si O O O Si O O Hf O O Hf Hf Hf O O O Hf O O O O Hf O O O Hf O O Hf O O O O Hf O Hf O O Hf O O O O O O Hf Hf Hf O Hf Hf O O O Hf Hf O Hf O O O Hf O Hf O O O O O O O O Hf Hf O O Hf Ti O Ca O Ca O O Ca Ti Ca O O Ca O O Ca O O", "tags": "010001100100101110101101100111011110100001101111011100001100000110101010222211121121122122122121222111221222211122111111122211121211212121222211111111111111111111", "positions_angstrom": [[2.609, 7.785, 8.454], [8.724, 5.848, 11.911], [5.663, 5.964, 8.671], [4.306, 8.141, 6.506], [8.296, 1.01, 6.343], [8.072, 8.477, 12.036], [2.215, 7.815, 12.219], [8.242, 5.737, 7.666], [5.286, 4.387, 8.605], [9.388, 3.986, 14.735], [10.488, 8.053, 6.62], [6.395, 3.799, 7.596], [3.746, 2.762, 12.167], [2.153, 3.563, 5.886], [10.294, 4.129, 10.596], [1.253, 9.836, 9.585], [2.787, 5.67, 14.137], [8.825, 5.439, 6.18], [1.304, 8.235, 9.289], [3.838, 4.085, 7.943], [5.1, 3.778, 10.087], [4.338, 6.111, 13.905], [0.274, 1.742, 6.176], [0.135, 4.13, 15.739], [2.527, 1.135, 13.967], [6.728, 1.001, 6.673], [0.624, 3.317, 6.42], [1.393, 10.467, 13.936], [7.687, 7.022, 9.929], [9.323, 10.194, 10.634], [6.477, 1.127, 8.301], [5.561, 0.362, 9.403], [1.88, 6.436, 13.018], [6.579, 10.233, 10.51], [5.54, 8.486, 14.096], [6.797, 8.0, 7.69], [0.82, 3.307, 9.586], [1.538, 8.068, 6.102], [9.853, 0.628, 8.37], [2.889, 5.972, 6.431], [6.051, 10.086, 6.249], [5.005, 7.347, 13.077], [0.538, 1.795, 10.219], [4.785, 4.361, 5.526], [2.275, 5.96, 15.627], [2.394, 3.372, 10.082], [3.9, 2.781, 10.579], [10.5, 0.33, 9.772], [9.567, 6.902, 5.882], [8.657, 2.522, 14.759], [7.919, 9.982, 11.39], [7.651, 6.984, 11.537], [9.976, 4.324, 5.85], [4.895, 9.647, 8.571], [7.15, 6.618, 8.483], [6.222, 2.207, 5.689], [4.372, 1.311, 10.002], [3.839, 7.898, 12.057], [7.487, 4.775, 5.417], [0.604, 3.731, 7.974], [3.409, 4.463, 6.409], [5.507, 8.925, 7.252], [6.265, 3.812, 5.975], [9.18, 4.298, 11.856], [6.201, 6.707, 12.179], [0.049, 7.833, 8.272], [10.113, 4.071, 13.206], [2.859, 7.511, 6.871], [7.951, 3.27, 12.028], [9.984, 9.557, 6.271], [7.873, 0.445, 12.649], [9.77, 0.587, 6.764], [8.937, 3.611, 21.569], [1.944, 8.862, 21.576], [7.187, 10.276, 22.054], [3.687, 1.216, 23.583], [0.061, 5.091, 19.945], [3.388, 1.204, 17.55], [1.758, 3.594, 19.374], [5.439, 2.363, 23.157], [5.239, 1.048, 13.628], [1.909, 4.914, 17.91], [3.692, 8.907, 23.534], [2.066, 3.864, 16.224], [9.299, 8.437, 16.41], [1.94, 6.14, 21.766], [7.19, 6.467, 23.578], [9.181, 0.458, 17.667], [7.188, 5.026, 22.053], [1.939, 3.612, 21.572], [8.271, 5.13, 14.925], [5.442, 3.609, 21.57], [3.688, 10.275, 22.058], [0.081, 10.189, 19.911], [8.938, 8.86, 21.572], [7.588, 7.59, 17.222], [0.19, 6.466, 23.581], [5.437, 0.889, 21.769], [7.189, 1.217, 23.579], [8.838, 6.154, 18.042], [0.179, 9.705, 17.324], [3.665, 2.557, 15.966], [8.938, 2.364, 23.154], [3.69, 3.658, 23.528], [4.041, 7.979, 18.854], [1.941, 7.611, 23.158], [1.939, 0.89, 21.768], [0.188, 1.218, 23.581], [3.691, 6.465, 23.579], [7.098, 0.515, 15.164], [0.785, 10.038, 15.408], [3.775, 4.686, 19.98], [0.189, 10.277, 22.057], [3.689, 5.026, 22.052], [9.08, 1.052, 19.596], [5.829, 3.362, 14.583], [5.346, 2.992, 19.508], [6.661, 4.513, 16.113], [7.078, 4.938, 19.961], [8.104, 3.702, 17.216], [3.428, 2.305, 19.326], [5.44, 7.612, 23.154], [1.939, 2.363, 23.156], [0.188, 8.908, 23.532], [5.625, 9.503, 19.132], [3.779, 10.185, 19.989], [7.495, 2.41, 19.395], [8.939, 0.887, 21.766], [2.385, 8.828, 19.42], [5.437, 8.86, 21.57], [7.112, 2.08, 13.548], [7.297, 10.327, 19.957], [5.44, 6.138, 21.764], [6.952, 7.841, 19.065], [7.186, 8.909, 23.529], [2.107, 10.154, 17.91], [7.189, 3.66, 23.53], [5.349, 1.021, 18.334], [0.186, 3.659, 23.528], [0.189, 5.027, 22.054], [8.94, 7.612, 23.157], [8.94, 6.139, 21.767], [5.494, 3.905, 17.765], [8.742, 4.203, 19.108], [5.597, 9.899, 15.315], [0.711, 8.025, 18.427], [1.326, 2.6, 12.575], [10.247, 2.656, 19.367], [7.264, 1.549, 17.146], [1.788, 9.096, 13.116], [4.115, 10.445, 16.029], [5.216, 6.082, 18.936], [4.07, 2.292, 14.076], [9.382, 7.426, 19.856], [1.677, 2.385, 17.561], [1.424, 7.63, 10.795], [9.061, 10.111, 14.439], [2.622, 4.029, 14.091], [6.197, 6.349, 16.606], [0.334, 6.346, 16.912], [0.173, 0.679, 13.175], [6.302, 9.265, 17.013]]}, "structure_after_r2SCAN": {"cell_angstrom": [10.5, 10.5, 29.0], "elements": "O O O O O O Si O Si Si Si O O O O O Si Si Si O O O O O O Si Si Si O O O Si O O O O Si O O O O Si O O O O Si Si O O Si Si O O Si O O O O O Si Si Si Si O O O Si O O O Si O O Hf O O Hf Hf Hf O O O Hf O O O O Hf O O O Hf O O Hf O O O O Hf O Hf O O Hf O O O O O O Hf Hf Hf O Hf Hf O O O Hf Hf O Hf O O O Hf O Hf O O O O O O O O Hf Hf O O Hf Ti O Ca O Ca O O Ca Ti Ca O O Ca O O Ca O O", "tags": "010001100100101110101101100111011110100001101111011100001100000110101010222211121121122122122121222111221222211122111111122211121211212121222211111111111111111111", "positions_angstrom": [[2.609, 7.785, 8.454], [8.838, 5.839, 11.908], [5.663, 5.964, 8.671], [4.306, 8.141, 6.506], [8.296, 1.01, 6.343], [8.065, 8.417, 12.007], [2.284, 7.694, 12.174], [8.242, 5.737, 7.666], [5.286, 4.387, 8.605], [9.516, 3.829, 14.667], [10.488, 8.053, 6.62], [6.395, 3.799, 7.596], [3.697, 2.792, 12.089], [2.153, 3.563, 5.886], [10.363, 4.154, 10.542], [1.287, 9.836, 9.549], [2.873, 5.532, 14.047], [8.825, 5.439, 6.18], [1.306, 8.229, 9.289], [3.838, 4.085, 7.943], [5.125, 3.75, 10.069], [4.417, 5.972, 13.803], [0.274, 1.742, 6.176], [0.268, 3.937, 15.662], [2.717, 0.993, 13.857], [6.728, 1.001, 6.673], [0.624, 3.317, 6.42], [1.561, 10.342, 13.91], [7.758, 6.972, 9.9], [9.374, 10.085, 10.594], [6.477, 1.127, 8.301], [5.602, 0.335, 9.417], [1.957, 6.288, 12.93], [6.648, 10.231, 10.51], [5.631, 8.344, 13.962], [6.797, 8.0, 7.69], [0.842, 3.278, 9.564], [1.538, 8.068, 6.102], [9.853, 0.628, 8.37], [2.889, 5.972, 6.431], [6.051, 10.086, 6.249], [5.072, 7.207, 12.965], [0.517, 1.779, 10.224], [4.785, 4.361, 5.526], [2.394, 5.816, 15.544], [2.426, 3.29, 9.979], [3.918, 2.748, 10.522], [10.516, 0.304, 9.762], [9.567, 6.902, 5.882], [8.792, 2.354, 14.634], [7.987, 9.923, 11.4], [7.72, 6.922, 11.507], [9.976, 4.324, 5.85], [4.895, 9.647, 8.571], [7.15, 6.618, 8.483], [6.222, 2.207, 5.689], [4.406, 1.275, 9.997], [3.901, 7.749, 11.948], [7.487, 4.775, 5.417], [0.604, 3.731, 7.974], [3.409, 4.463, 6.409], [5.507, 8.925, 7.252], [6.265, 3.812, 5.975], [9.283, 4.292, 11.814], [6.264, 6.554, 12.077], [0.049, 7.833, 8.272], [10.22, 3.969, 13.134], [2.859, 7.511, 6.871], [8.037, 3.27, 11.911], [9.984, 9.557, 6.271], [8.055, 0.408, 12.639], [9.77, 0.587, 6.764], [9.166, 3.454, 21.432], [2.173, 8.705, 21.439], [7.416, 10.118, 21.918], [3.916, 1.059, 23.446], [0.279, 4.93, 19.814], [3.56, 1.04, 17.413], [1.873, 3.385, 19.248], [5.668, 2.206, 23.02], [5.373, 1.179, 13.153], [2.088, 4.718, 17.816], [3.921, 8.75, 23.398], [2.206, 3.684, 16.134], [9.546, 8.322, 16.438], [2.169, 5.983, 21.63], [7.419, 6.309, 23.442], [9.316, 0.387, 17.479], [7.417, 4.868, 21.916], [2.168, 3.455, 21.435], [8.403, 4.98, 14.814], [5.671, 3.452, 21.434], [3.917, 10.118, 21.921], [0.244, 10.057, 19.672], [9.167, 8.703, 21.436], [7.832, 7.437, 17.142], [0.419, 6.309, 23.444], [5.666, 0.731, 21.632], [7.418, 1.06, 23.442], [9.055, 5.978, 17.906], [0.376, 9.608, 17.356], [3.821, 2.412, 15.862], [9.167, 2.206, 23.017], [3.919, 3.501, 23.392], [4.316, 7.803, 18.73], [2.17, 7.454, 23.022], [2.168, 0.733, 21.631], [0.417, 1.061, 23.444], [3.92, 6.307, 23.442], [7.031, 0.455, 15.032], [0.976, 10.017, 15.412], [4.068, 4.515, 19.847], [0.418, 10.12, 21.92], [3.918, 4.868, 21.916], [9.211, 0.912, 19.438], [5.944, 3.274, 14.512], [5.466, 2.847, 19.401], [6.8, 4.401, 16.019], [7.337, 4.84, 19.833], [8.269, 3.564, 17.067], [3.57, 2.14, 19.198], [5.669, 7.455, 23.018], [2.168, 2.206, 23.02], [0.417, 8.751, 23.395], [5.836, 9.353, 19.037], [3.998, 10.009, 19.867], [7.668, 2.288, 19.25], [9.168, 0.73, 21.63], [2.651, 8.612, 19.296], [5.666, 8.703, 21.433], [7.182, 2.064, 13.366], [7.502, 10.194, 19.825], [5.669, 5.98, 21.627], [7.222, 7.704, 18.974], [7.415, 8.752, 23.392], [2.366, 9.942, 17.806], [7.418, 3.502, 23.394], [5.504, 0.852, 18.225], [0.415, 3.502, 23.391], [0.418, 4.87, 21.917], [9.168, 7.455, 23.021], [9.169, 5.982, 21.63], [5.684, 3.733, 17.643], [8.932, 4.049, 18.952], [5.77, 9.651, 15.302], [0.959, 7.855, 18.372], [1.405, 2.475, 12.516], [10.424, 2.503, 19.228], [7.336, 1.473, 17.026], [1.919, 8.945, 13.132], [4.278, 10.303, 15.864], [5.501, 5.93, 18.85], [4.183, 2.224, 13.925], [9.593, 7.238, 19.738], [1.814, 2.172, 17.434], [1.428, 7.604, 10.779], [9.253, 10.461, 14.616], [2.715, 3.893, 14.029], [6.396, 6.235, 16.534], [0.559, 6.237, 16.831], [0.352, 0.567, 13.135], [6.502, 9.096, 16.943]]}, "run_times": ["melt and quench of 2 cells with the learned potential PET-MAD, 64 runs (162 atoms): 3,599 to 6,695 s each on 4 vCPUs (AMD EPYC, Intel Xeon).", "r²SCAN relaxation, 128 runs (162 atoms): 122 to 796 s each on 16 vCPUs (AMD EPYC, Intel Xeon).", "HSE06 single point, 4 runs (162 atoms): 448 to 781 s each on 16 vCPUs (AMD EPYC, Intel Xeon)."]}